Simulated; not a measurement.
{"formula": "NaFe2I2Br6", "space_group": "P-1", "property": "refractive index and optical absorption", "method": {"name": "r²SCAN+U+rVV10 by independent particles, moved to HSE06's gap, without excitons, local fields, phonons or spin–orbit coupling", "program": "dft", "known_error": "We have no test on magnets, and in our tests on 54 other crystals with direct gaps over 1.2 eV, it missed the refractive index measured below the gap by 3% on average."}, "notes": ["In a magnet one shift for all transitions is crude, and those within an ion's own shell, which colour many such crystals, are missing. If p, d or f levels of I form a band edge, spin–orbit coupling mixes them, which can brighten a weak or forbidden transition, though not one that parity forbids, and can shrink the spread between polarisations.", "Spin–orbit coupling, which is left out, narrows the band gap by an estimated 0.08 eV, and may move the onsets by as much.", "The onsets share the error of HSE06's gap. In our tests on 44 magnetic insulators of 3d metals, HSE06 missed the measured gap, mostly an edge of absorption, by 0.7 eV on average, and was usually too wide.", "The remaining notes are on the crystal's structure and ground state.", "In our tests on five chlorides and bromides, the gap in r²SCAN with a U was up to 1.5 eV too narrow.", "r²SCAN+U+rVV10 can choose the wrong magnetic order, or give one to a crystal that really has none."], "caution": "Some of these results are doubtful; see the notes after them.", "values": {"refractive_index_at_long_wavelengths": 2.04, "electronic_permittivity": 4.18, "refractive_index_at_589_nm": 2.42, "refractive_index_at_589_nm_by_polarisation": {"at 48° from b": 2.05, "at 16° from c": 2.42, "at 22° from a": 2.75}, "birefringence_at_long_wavelengths": 0.293, "birefringence_at_589_nm": 0.695, "abbe_number": null, "onset_of_direct_absorption_at_1_per_μm_eV": 1.52, "onset_above_band_gap_eV": 0.36, "onset_of_direct_absorption_at_10_per_μm_eV": 2.31, "direct_absorption_at_589_nm_per_μm": 3.4, "efficiency_of_an_ideal_solar_cell_0.5_μm_thick_by_direct_absorption_percent": 20.9}, "structure": {"cell": {"a": 6.755, "b": 6.757, "c": 10.085, "alpha": 91.64, "beta": 90.65, "gamma": 119.63}, "sites": [["Na", "1a", 0, 0, 0], ["Fe", "2i", 0.3168, 0.642, 0.7615], ["I", "2i", 0.3392, 0.6114, 0.5035], ["Br", "2i", 0.0236, 0.6734, 0.1772], ["Br", "2i", 0.327, 0.986, 0.8119], ["Br", "2i", 0.3622, 0.3673, 0.1593]], "relaxed_in": "r²SCAN+U+rVV10 (U = 2.5 eV on Fe)", "starting_structure": "a calculated one from the Alexandria database"}, "ground_state": {"method": "r²SCAN+U+rVV10", "program": "dft", "energy_above_hull_meV_per_atom": 135, "magnetic_order": "antiferromagnetic"}, "notes_on_the_results": {"notes": ["Every transition is moved up by 0.57 eV, which makes the least direct gap 1.52 eV, as in HSE06. The band gap in HSE06 is 1.16 eV, and without phonons nothing is absorbed between the two.", "The transition across r²SCAN+U+rVV10's least direct gap is weak: its Kane energy 2|p|²/m is 0.13 eV, as a mean over polarisations. The first transition at that point whose mean Kane energy is 1 eV or more lies 2.30 eV higher.", "Some polarisation reaches 1 per μm at 1.52 eV, and each has done so by 2.08 eV. But they don't all reach it at once until 2.31 eV.", "Up to 9 eV, the mean ε₂, smoothed by 0.1 eV, has 5 peaks, of which the lowest in energy and the most prominent are 1.0 at 1.6 eV, 2.0 at 2.4 eV, 4.2 at 3.2 eV and 2.1 at 6.1 eV.", "Light of 589 nm lies above the direct gap, so the index there is the real part of a complex one, which we haven't tested and which can change fast with the wavelength. The mean index rises by 0.0070 from 656 to 486 nm, for an Abbe number of 203.4, which doesn't count, since the crystal absorbs at or near those wavelengths.", "Sunlight (AM1.5G) offers 42.0 mA/cm² above the band gap of 1.16 eV, of which a film 500 nm thick on a mirror, with no reflection at its front, absorbs 26.7 by direct transitions. With only the radiative loss of a perfect absorber with that gap, a film's efficiency would be 20.9%. With so indirect a gap a real film also absorbs with a phonon's help, as silicon does, and could be far more efficient.", "The remaining notes are on the crystal's structure and ground state.", "The crystal's relaxation began in space group P-3 with 11 atoms in the primitive cell, and didn't keep that symmetry.", "The pattern of the opposed spins is in doubt, since the order that was lowest in rougher runs seems to lack a change of structure by which the ground state gained.", "Against the structure on which the magnetic orders were first compared, the lowest one's relaxation strains the crystal by up to 2.6% and shifts atoms by up to 0.39 Å."]}, "run_times": {"this_property": ["HSE06 single point with band energies (22 atoms, 12 k-points, bands at 6 k-points, spin-polarised): 73 s on 32 vCPUs (Intel Xeon).", "r²SCAN+U+rVV10 single point with independent-particle optics (22 atoms, 144 k-points, 272 bands, k·p interpolation between the k-points, spin-polarised): 9.2 min on 16 vCPUs (Intel Xeon).", "r²SCAN+U+rVV10 single point with independent-particle optics (22 atoms, 144 k-points, 1 k-point for the optics, 58 empty bands, spin-polarised): 2.3 min on 16 vCPUs (AMD EPYC).", "Together these used 3.7 vCPU-hours."]}}